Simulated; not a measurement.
{"formula": "IrAsTe", "space_group": "P2_13", "property": "infrared spectrum", "method": {"name": "r²SCAN, from the harmonic vibrations at Γ and the Born charges", "program": "dft", "known_error": "In our tests of r²SCAN on 200 measured infrared and Raman lines of 41 crystals, half of the frequencies were within 1.6% and nine in ten within 7%, soft ones worst, but no intensity was compared with a measurement."}, "notes": ["By symmetry, the optical modes are 3A + 3E, seen in Raman spectra alone; and 8T, seen in both Raman and infrared spectra.", "Only a few kinds of bond are examined in naming a mode's motion, so it may also stretch others.", "The lines are at their harmonic, transverse frequencies. Stability away from Γ wasn't calculated. Intensities are areas, averaged over directions and for a mole of the formula as it's written. A relative one has the largest as 100, and is null where symmetry forbids the line. Only the main shares of the kinetic energy are given.", "The values leave out spin–orbit coupling."], "caution": "The crystal's structure or ground state is in some doubt; see the notes after the results.", "structure": {"cell": {"a": 6.204}, "sites": [["Ir", "4a", 0.0111, 0.0111, 0.0111], ["As", "4a", 0.6221, 0.6221, 0.6221], ["Te", "4a", 0.3784, 0.3784, 0.3784]], "relaxed_in": "r²SCAN", "starting_structure": "a calculated one from the Materials Project"}, "values": {"infrared_active_lines": 8, "strongest_line_cm-1": 238, "its_intensity_km_per_mol": 318, "total_intensity_km_per_mol": 678, "highest_polar_longitudinal_frequency_cm-1": 256, "lines": [{"frequency_cm-1": 105, "symmetry": "A", "relative_intensity": null, "raman_active": true, "kinetic_energy": "Ir 48%, Te 40%"}, {"frequency_cm-1": 109, "symmetry": "T", "relative_intensity": 4, "raman_active": true, "kinetic_energy": "Ir 54%, Te 31%"}, {"frequency_cm-1": 121, "symmetry": "E", "relative_intensity": null, "raman_active": true, "kinetic_energy": "Ir 66%, Te 28%"}, {"frequency_cm-1": 153, "symmetry": "T", "relative_intensity": 12, "raman_active": true, "kinetic_energy": "Ir 94%"}, {"frequency_cm-1": 162, "symmetry": "A", "relative_intensity": null, "raman_active": true, "kinetic_energy": "Ir 52%, Te 39%"}, {"frequency_cm-1": 165, "symmetry": "T", "relative_intensity": 27, "raman_active": true, "kinetic_energy": "Te 63%, Ir 29%"}, {"frequency_cm-1": 181, "symmetry": "E", "relative_intensity": null, "raman_active": true, "kinetic_energy": "Te 65%, As 21%"}, {"frequency_cm-1": 188, "symmetry": "T", "relative_intensity": 11, "raman_active": true, "kinetic_energy": "Te 67%, Ir 17%, As 16%"}, {"frequency_cm-1": 202, "symmetry": "T", "relative_intensity": 18, "raman_active": true, "kinetic_energy": "Te 67%, Ir 28%"}, {"frequency_cm-1": 225, "symmetry": "E", "relative_intensity": null, "raman_active": true, "kinetic_energy": "As 73%, Ir 20%", "motion": "stretches Ir–As"}, {"frequency_cm-1": 229, "symmetry": "A", "relative_intensity": null, "raman_active": true, "kinetic_energy": "As 79%, Te 21%", "motion": "stretches As–Te"}, {"frequency_cm-1": 231, "symmetry": "T", "relative_intensity": 34, "raman_active": true, "kinetic_energy": "As 80%", "motion": "stretches Ir–As"}, {"frequency_cm-1": 238, "symmetry": "T", "relative_intensity": 100, "raman_active": true, "kinetic_energy": "As 80%, Ir 16%", "motion": "stretches Ir–As"}, {"frequency_cm-1": 250, "symmetry": "T", "relative_intensity": 7, "raman_active": true, "kinetic_energy": "As 74%, Te 25%", "motion": "stretches As–Te"}]}, "ground_state": {"method": "r²SCAN", "program": "dft", "energy_above_hull_meV_per_atom": 0, "magnetic_order": "none"}, "notes_on_the_results": {"notes": ["The Born charges, as means over directions and each element's atoms, are −4.49 for Ir, 2.64 for As and 1.85 for Te. A line's dipole needn't follow from the mean Born charges, since their principal values run from −5.75 to −3.86 for Ir. A flat surface's strongest phonon polariton, at which the permittivity is −1, lies at 255 cm⁻¹.", "The remaining notes are on the crystal's structure and ground state.", "Without spin–orbit coupling, a narrow gap in r²SCAN of a compound of Sb, Te, Hg or Tl can be too wide as well as too narrow."]}, "run_times": {"this_property": ["r²SCAN DFPT Γ-point phonons, permittivity and Born charges with their ground state (12 atoms, 54 k-points, further k-points of its own for the field's response): 68 s on 4 vCPUs (AMD EPYC 9R45)."]}}